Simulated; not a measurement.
{"title": "On NiCl₂(10-14) with one added NiCl₂ unit, one Ni atom takes 1 en", "sort": "ligand addition", "process": "A model of a step in thermal atomic layer etching. Materials and reagents are varied systematically, so this pair needn't be a known or workable etch.", "surface": "NiCl₂(10-14) with one added NiCl₂ unit. The reacting atom is the added Ni. As prepared it has 4 Cl as neighbours, of which 1 Cl is terminal. But the starting surface here is a rebuilt form that a search found, 0.07 eV below the prepared one in r²SCAN+rVV10, in which the Ni atom has moved 2.9 Å and has 4 Cl as neighbours.", "notation": "Each energy is that of its equation's right side less the left, so it's negative where energy is released. What isn't in square brackets is a gas. en is ethylenediamine.", "series": [{"series": "On chlorides, heavier halides and chlorinated surfaces, a metal atom takes 1 en", "what_changes": "the surface", "here": "NiCl₂(10-14) with one added NiCl₂ unit"}, {"series": "On NiCl₂(10-14) with one added NiCl₂ unit, one Ni atom takes 1 of a neutral base", "what_changes": "the ligand", "here": "en"}], "method": {"slab": "The slab was cut from the crystal, at r²SCAN+rVV10's lattice, as a stoichiometric and nonpolar one whose ending the learned potential PET-MAD chose. Both its sides were relaxed in r²SCAN+rVV10 before its lowest atoms were held. One formula unit was then put on top, in the lowest place that the potential found, as a model of a rough surface. Its ions start in high spin, all parallel. The searches for lower electronic states keep that order, and no Hubbard U is used. For this record DFT relaxed all but the 18 held atoms of the slab's 75 (Ni₂₅Cl₅₀), in a periodic cell of 12.48 by 12.48 Å at 112° (1.44 nm²) that is 30 Å high.", "dft": "Plane-wave PAW DFT in our DFT code, with a cutoff of 570 eV (around which the plane waves fade out), the Γ point alone, Gaussian smearing of 0.02 eV and a dipole correction. Each gas is one molecule in a box, at the same cutoff. Structures were converged on r²SCAN+rVV10's own forces, to 0.03 eV/Å unless a doubt says otherwise, by our optimiser, in which a learned potential only chooses the next point. Each energy is then a single point with a search for lower electronic states, magnetic ones included. The values in HSE06-D3(BJ), rev-vdW-DF2, RPBE and ωB97M-V are such single points on r²SCAN+rVV10's structures, and not those methods' own minima or saddles. RPBE has no dispersion term, so can put a state that dispersion binds, as it does a large adsorbed molecule, far too high.", "search": "Each changed surface was searched with the potential PET-MAD-S 1.6, learned from r²SCAN without spin, with D3(BJ) added, in 144 to 480 relaxations from random starts, short hot dynamics, ligands placed anew and hops of anions. That potential was shown Mg in place of Ni, and Zn for the reacting atom. The lowest forms were then annealed and ranked again by a second learned potential, for further starts. Only forms in which every ligand is whole and bonded to the reacting atom, and no other metal atom has moved by over 1.6 Å, were counted. Those counts include a deeper search, from new starts and with more moves of anions, for the surface without its Ni atom and 2 Cl. The vacancy was also searched without the limit on moves, which gained 0.1 eV at most. More starts were then made from these states' forms and their relatives' (with other ligands, or more or fewer, on this slab or a like one), and most were first relaxed and ranked with a second learned potential. Such a start led DFT to the given form of [the starting surface]. This record's counts and times leave out that ranking, and the starts that weren't kept. Molecules' shapes and spins were searched with the learned potential OrbMol-v2. DFT relaxed the lowest one or few of each, and its own lowest is given. A lower form may exist.", "crystal": "The bulk crystal is NiCl₂ in the space group R-3m, relaxed in r²SCAN+rVV10, with a 7×7×7 mesh of k-points. It starts as a ferromagnet, and its largest moment in μB ends at 1.7 in HSE06-D3(BJ), 1.5 in RPBE, 1.4 in rev-vdW-DF2, 1.6 in r²SCAN+rVV10 and 1.7 in ωB97M-V."}, "known_errors": ["This sort of step hasn't been checked against measurements on surfaces.", "A search with twice the effort and another seed led DFT to a form of one of the changed surfaces over 0.1 eV lower in 11 of 46 repeated cases (by up to 1.33 eV). Those repeats were made without any deeper search. On halides, slabs with 1.5 to 2.1 times the atoms changed 12 cases' energies by 0.076 eV on average (2.1% of their mean size), and by at most 0.22. VASP, on the same structures and where it found the same total moments, changed 26 cases' energies by 0.035 eV on average (1.3% of their mean size), and by at most 0.18. A finer k-mesh changed 24 cases' energies by 0.007 eV on average (0.2% of their mean size), and by at most 0.08.", "With two or more ligands on the atom, one search alone can miss a far lower form. ", "Molecules and crystals passed our check of the changes between like cases, against measured or tabulated enthalpies, which include the vibrations that these energies lack. r²SCAN+rVV10's mean errors, with their shares of the enthalpies' mean size, were 0.17 eV (5%) for 19 sublimations of halides, 0.10 eV (9%) for 13 gaseous dimers and adducts, 0.31 eV (33%) for 9 gas reactions that each exchange two to four F for Cl (half of it from InF₃ alone) and 0.33 eV (35%) for 4 reactions that form gaseous acetylacetonates. In the first two groups its values mostly lie above the enthalpies. On r²SCAN+rVV10's structures the four shares were 4, 8, 50 and 52% in HSE06-D3(BJ); 11, 10, 39 and 46% in rev-vdW-DF2; 43, 42, 41 and 53% in RPBE; 4, 5, 35 and 24% in ωB97M-V.", "Energies are electronic ones, extrapolated to no smearing, with no zero-point, thermal or entropy terms and no spin–orbit coupling. They hold for this slab and coverage, and the slab's size wasn't varied for this case.", "These are differences between minima. No barrier was calculated, nor any decomposition of the ligands, and each gas is the one written molecule, though some would condense or form larger ones."], "values": [{"quantity": "energy to take up the last ligand", "definition": "[the starting surface] + en → [the surface with 1 en on its Ni atom]", "eV": {"r²SCAN+rVV10": -2.92, "HSE06-D3(BJ)": -2.83, "rev-vdW-DF2": -2.69, "RPBE": -1.71, "ωB97M-V": -2.94}, "agreement": "The 4 methods with dispersion agree on the sign, and span 0.25 eV, or 9% of r²SCAN+rVV10's value. RPBE, without dispersion, has the same sign as r²SCAN+rVV10."}, {"quantity": "energy for the atom to leave with its ligands", "definition": "[the surface with 1 en on its Ni atom] → [the surface without its Ni atom and 2 Cl] + NiCl₂(en)", "eV": {"r²SCAN+rVV10": 2.08, "HSE06-D3(BJ)": 1.97, "rev-vdW-DF2": 1.83, "RPBE": 0.41, "ωB97M-V": 2.09}, "agreement": "The 4 methods with dispersion agree on the sign, and span 0.26 eV, or 12% of r²SCAN+rVV10's value. RPBE, without dispersion, has the same sign as r²SCAN+rVV10."}, {"quantity": "energy for the atom to leave as its plain halide", "definition": "[the starting surface] → [the surface without its Ni atom and 2 Cl] + NiCl₂", "eV": {"r²SCAN+rVV10": 1.54, "HSE06-D3(BJ)": 1.44, "rev-vdW-DF2": 1.03, "ωB97M-V": 1.49}}, {"quantity": "energy of the whole removal from this site", "definition": "[the starting surface] + en → [the surface without its Ni atom and 2 Cl] + NiCl₂(en)", "eV": {"r²SCAN+rVV10": -0.84, "HSE06-D3(BJ)": -0.87, "rev-vdW-DF2": -0.86, "RPBE": -1.3, "ωB97M-V": -0.85}, "agreement": "The 4 methods with dispersion agree on the sign, and span 0.03 eV, or 4% of r²SCAN+rVV10's value. RPBE, without dispersion, has the same sign as r²SCAN+rVV10."}, {"quantity": "energy of the whole removal from the bulk crystal", "definition": "[one Ni atom's share of the bulk crystal] + en → NiCl₂(en)", "eV": {"r²SCAN+rVV10": 0.23, "HSE06-D3(BJ)": 0.25, "rev-vdW-DF2": 0.14, "RPBE": -0.54, "ωB97M-V": 0.28}, "agreement": "The 4 methods with dispersion agree on the sign, and span 0.14 eV, or 61% of r²SCAN+rVV10's value. RPBE, without dispersion, has the opposite sign to r²SCAN+rVV10."}], "notes": ["With 1 en, the Ni atom has moved 4.0 Å from its place in the rebuilt surface.", "In rev-vdW-DF2 a slab has next to no gap where r²SCAN+rVV10 gives it one, so those values are less sure.", "RPBE's values are less sure, since the program warned of the starting surface (lower energy magnetic state)."], "states": {"about": "All of these are r²SCAN+rVV10's, unless a key names another method. An atom's number is its place in the cell, and a bonded neighbour is any atom within about 1.3 times the sum of the covalent radii. Atoms' moments are Hirshfeld's. A slab's gap and edges are those of the whole thin slab at its k-points, surface states and underside included, so they aren't the material's own. Where a molecule has no bound empty level, its LUMO is a state of its box. The dipole is the whole cell's, and is positive where its positive end is on top. Numbers differ from state to state. Positions are those of the reacting atom, its ligands and their bonded neighbours, or of the atoms around a vacancy, with the vacuum along +z.", "each": [{"state": "the starting surface", "formula": "Ni₂₅Cl₅₀", "other_starts_relaxed_by_dft_lie_higher_by_eV": [0.07], "bonded_neighbours_Å": {"Ni73": "Cl74 2.17, Cl75 2.17, Cl66 2.31, Cl57 2.39"}, "bonds_that_tie_it_to_the_surface_Å": {"Ni73": [2.17, 2.17, 2.31, 2.39]}, "bader_charges_e": {"Ni73": 1.08}, "moments_muB": {"cell": 50.0, "Ni73": 1.66, "sizes on the other Ni": "1.59 to 1.62"}, "gap_eV": {"r²SCAN+rVV10": 1.29, "HSE06-D3(BJ)": 3.14}, "band_edges_from_the_vacuum_eV": {"r²SCAN+rVV10": {"highest_filled": -6.88, "lowest_empty": -5.59}, "HSE06-D3(BJ)": {"highest_filled": -7.68, "lowest_empty": -4.53}}, "dipole_e_Å": -0.1, "positions_Å": "Cl57 4.58 16.04 13.82; Cl66 2.78 13.38 14.08; Ni73 3.72 14.78 15.66; Cl74 5.49 13.60 16.13; Cl75 1.97 15.98 16.12"}, {"state": "the surface with 1 en on its Ni atom", "formula": "Ni₂₅C₂H₈N₂Cl₅₀", "other_starts_relaxed_by_dft_lie_higher_by_eV": [0.0, 0.24, 0.32], "bonded_neighbours_Å": {"Ni73": "N76 2.06, N79 2.06, Cl75 2.29, Cl74 2.29, Cl61 2.36"}, "bonds_that_tie_it_to_the_surface_Å": {"Ni73": [2.29, 2.29, 2.36]}, "ligands'_bonds_to_metal_atoms_Å": ["en: N76–Ni73 2.06, N79–Ni73 2.06"], "rise_from_its_starting_place_Å": 0.29, "bader_charges_e": {"Ni73": 1.11, "N76": -1.09, "N79": -1.07, "sum over the ligands": 0.27}, "moments_muB": {"cell": 50.0, "Ni73": 1.61, "sizes on the other Ni": "1.59 to 1.62"}, "gap_eV": {"r²SCAN+rVV10": 1.56, "HSE06-D3(BJ)": 3.46}, "band_edges_from_the_vacuum_eV": {"r²SCAN+rVV10": {"highest_filled": -5.23, "lowest_empty": -3.68}, "HSE06-D3(BJ)": {"highest_filled": -6.08, "lowest_empty": -2.62}}, "dipole_e_Å": 1.19, "positions_Å": "Cl61 5.54 11.28 13.60; Ni73 5.72 11.29 15.96; Cl74 7.98 11.66 16.02; Cl75 4.95 13.44 16.03; N76 5.90 9.24 15.88; C77 6.17 8.75 17.24; C78 5.30 9.52 18.21; N79 5.51 10.97 17.99; H80 6.68 9.03 15.25; H81 5.08 8.80 15.48; H82 6.01 7.68 17.34; H83 7.23 8.95 17.45; H84 4.24 9.31 18.01; H85 5.51 9.23 19.24; H86 6.39 11.28 18.39; H87 4.77 11.53 18.39"}, {"state": "en", "formula": "C₂H₈N₂", "other_starts_relaxed_by_dft_lie_higher_by_eV": [0.15], "bader_charges_e": {"N4": -1.04}}, {"state": "the surface without its Ni atom and 2 Cl", "formula": "Ni₂₄Cl₄₈", "other_starts_relaxed_by_dft_lie_higher_by_eV": [0.0], "bonded_neighbours_Å": {"Cl57": "Ni16 2.41, Ni22 2.41, Ni23 2.41", "Cl65": "Ni22 2.30, Ni23 2.30", "Ni22": "Cl64 2.30, Cl65 2.30, Cl46 2.32, Cl55 2.41, Cl57 2.41", "Ni23": "Cl60 2.30, Cl65 2.30, Cl48 2.32, Cl72 2.41, Cl57 2.41", "Cl72": "Ni19 2.41, Ni23 2.41, Ni24 2.41", "Ni24": "Cl60 2.30, Cl61 2.30, Cl58 2.32, Cl72 2.41, Cl59 2.41", "Ni19": "Cl53 2.38, Cl50 2.39, Cl51 2.39, Cl58 2.39, Cl48 2.39, Cl72 2.41"}, "moments_muB": {"cell": 48.0, "sizes on the other Ni": "1.59 to 1.62"}, "gap_eV": {"r²SCAN+rVV10": 1.77, "HSE06-D3(BJ)": 3.66}, "dipole_e_Å": -0.01, "positions_Å": "Ni19 12.09 2.51 11.15; Ni22 6.80 3.92 13.48; Ni23 9.66 1.99 13.48; Ni24 12.52 0.06 13.48; Cl57 9.17 4.35 13.55; Cl65 7.41 1.73 13.86; Cl72 12.03 2.42 13.55"}, {"state": "NiCl₂(en)", "formula": "NiC₂H₈N₂Cl₂", "other_starts_relaxed_by_dft_lie_higher_by_eV": [0.47], "bonded_neighbours_Å": {"Ni1": "N7 2.03, N4 2.03, Cl3 2.18, Cl2 2.18"}, "bader_charges_e": {"Ni1": 1.09, "Cl2": -0.69, "Cl3": -0.69, "N4": -1.06, "N7": -1.06}, "moments_muB": {"molecule": 2.0, "Ni1": 1.65}, "homo_lumo_gap_eV": {"r²SCAN+rVV10": 2.42, "HSE06-D3(BJ)": 4.5}, "positions_Å": "Ni1 7.43 9.29 8.14; Cl2 7.45 10.96 9.54; Cl3 6.97 8.40 6.19; N4 9.29 8.53 8.44; C5 9.09 7.20 9.03; C6 7.96 7.28 10.05; N7 6.76 7.81 9.37; H8 9.78 9.16 9.07; H9 9.81 8.48 7.57; H10 8.81 6.52 8.22; H11 10.00 6.81 9.51; H12 7.79 6.31 10.50; H13 8.22 7.99 10.83; H14 6.09 8.17 10.03; H15 6.32 7.10 8.79"}, {"state": "NiCl₂", "formula": "NiCl₂", "bonded_neighbours_Å": {"Ni1": "Cl3 2.04, Cl2 2.04"}, "bader_charges_e": {"Ni1": 0.99, "Cl3": -0.49}, "moments_muB": {"molecule": 2.0, "Ni1": 1.55, "Cl2": 0.22, "Cl3": 0.22}}]}, "run_times": ["r²SCAN+rVV10 relaxation in our DFT code, with the learned potential PET-MAD choosing the steps, 9 runs (72 to 87 atoms): 136 to 705 s each on 16 vCPUs (AMD EPYC, Intel Xeon, Intel Xeon 6975P-C).", "r²SCAN+rVV10 single point in our DFT code, with a search for lower electronic states, 9 runs (72 to 87 atoms): 109 to 763 s each on 16 vCPUs (AMD EPYC, AMD EPYC 9755, Intel Xeon, Intel Xeon 6975P-C).", "search for low forms with the learned potential PET-MAD and D3(BJ), 5 runs (72 to 87 atoms): 688 to 1,167 s each on 16 vCPUs (AMD EPYC, Intel Xeon).", "search for low forms with the learned potential PET-MAD and D3(BJ) (75 atoms): 799 s on 32 vCPUs (AMD EPYC).", "rev-vdW-DF2 single point in our DFT code, with a search for lower electronic states, 3 runs (72 to 87 atoms): 93 to 314 s each on 16 vCPUs (AMD EPYC, AMD EPYC 9755).", "RPBE single point in our DFT code, with a search for lower electronic states, 3 runs (72 to 87 atoms): 63 to 145 s each on 16 vCPUs (AMD EPYC, AMD EPYC 9755).", "HSE06-D3(BJ) single point in our DFT code, with a search for lower electronic states, 2 runs (75 to 87 atoms): 23 to 29 s each on one H100.", "ωB97M-V single point in our DFT code, with a search for lower electronic states, 2 runs (75 to 87 atoms): 59 to 65 s each on one H100.", "anneals by molecular dynamics, and relaxations with a learned potential, and not DFT, 3 runs (72 to 87 atoms): 84 to 138 s each on one shared H100.", "search for a molecule's low forms with the learned potential OrbMol-v2, 3 runs (3 to 15 atoms): 17 to 60 s each on 8 vCPUs (AMD EPYC).", "r²SCAN+rVV10 relaxation of a molecule in our DFT code, with the learned potential OrbMol-v2 choosing the steps, 5 runs (3 to 15 atoms): 18 to 93 s each on 16 vCPUs (AMD EPYC).", "r²SCAN+rVV10 single point of a molecule in our DFT code, with a search for lower electronic states, 4 runs (3 to 15 atoms): 40 to 110 s each on 8 vCPUs (AMD EPYC).", "rev-vdW-DF2 single point of a molecule in our DFT code, with a search for lower electronic states, 2 runs (3 to 12 atoms): 26 to 54 s each on 8 vCPUs (AMD EPYC).", "RPBE single point of a molecule in our DFT code, with a search for lower electronic states, 2 runs (3 to 12 atoms): 15 to 25 s each on 8 vCPUs (AMD EPYC).", "HSE06-D3(BJ) single point of a molecule in our DFT code, with a search for lower electronic states (12 atoms): 32 s on 8 vCPUs (AMD EPYC).", "ωB97M-V single point of a molecule in our DFT code, with a search for lower electronic states (12 atoms): 86 s on 8 vCPUs (AMD EPYC).", "HSE06-D3(BJ) single point in our DFT code, with a search for lower electronic states (72 atoms): 20 s on one H200.", "ωB97M-V single point in our DFT code, with a search for lower electronic states (72 atoms): 67 s on one H200.", "r²SCAN+rVV10 single point of a molecule in our DFT code, with a search for lower electronic states (15 atoms): 57 s on 16 vCPUs (AMD EPYC).", "rev-vdW-DF2 single point of a molecule in our DFT code, with a search for lower electronic states (15 atoms): 33 s on 16 vCPUs (AMD EPYC).", "RPBE single point of a molecule in our DFT code, with a search for lower electronic states (15 atoms): 23 s on 16 vCPUs (AMD EPYC).", "HSE06-D3(BJ) single point of a molecule in our DFT code, with a search for lower electronic states, 2 runs (3 to 15 atoms): 13 to 14 s each on one H200.", "ωB97M-V single point of a molecule in our DFT code, with a search for lower electronic states, 2 runs (3 to 15 atoms): 22 to 29 s each on one H200.", "r²SCAN+rVV10 single point of the bulk crystal in our DFT code, with a search for lower electronic states (3 atoms): 4 s on 16 vCPUs (AMD EPYC).", "rev-vdW-DF2 single point of the bulk crystal in our DFT code, with a search for lower electronic states (3 atoms): 5 s on 16 vCPUs (AMD EPYC).", "RPBE single point of the bulk crystal in our DFT code, with a search for lower electronic states (3 atoms): 4 s on 16 vCPUs (AMD EPYC).", "HSE06-D3(BJ) single point of the bulk crystal in our DFT code, with a search for lower electronic states (3 atoms): 46 s on 16 vCPUs (AMD EPYC).", "ωB97M-V single point of the bulk crystal in our DFT code, with a search for lower electronic states (3 atoms): 14 s on one H200."]}